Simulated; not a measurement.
{"formula": "Ba2NiPtO6", "space_group": "P-3m1", "property": "Bader charges", "method": {"name": "r²SCAN+U (U = 2.4 eV on Ni), with Bader's analysis of the density", "program": "our DFT code", "known_error": "In our tests on over 100 crystals, our DFT code's and VASP's mean charges of an element differed by 0.01 e in the median, and by about 0.3 e at most, in perchlorates, where our DFT code's match a calculation with all the electrons."}, "notes": ["A Bader charge is not an oxidation state: in a salt it's usually smaller, and in an alloy it also counts how the atoms share the space.", "Our own script averages the atoms' charges, and gives any maximum of the density on a bond between two like atoms of a non-metal or metalloid to those atoms.", "The values leave out spin–orbit coupling.", "The remaining notes are on the crystal's structure and ground state.", "In a compound of low-spin Fe, Co or Ni without moments, the gap in r²SCAN+U can be too wide as well as too narrow.", "With spin–orbit coupling a gap in r²SCAN+U is usually too narrow, so it needn't be nearer the real one than the gap without."], "values": {"mean_charges_e": {"Ba": 1.65, "Ni": 1.46, "Pt": 1.48, "O": -1.04}, "mean_basin_volumes_Å3": {"Ba": 23.5, "Ni": 6.6, "Pt": 12.9, "O": 12.8}}, "structure": {"cell": {"a": 5.672, "c": 5.134}, "sites": [["Ba", "2d", "1/3", "2/3", 0.2148], ["Ni", "1a", 0, 0, 0], ["Pt", "1b", 0, 0, 0.5], ["O", "6i", 0.1495, 0.8505, 0.7703]], "relaxed_in": "r²SCAN+U (U = 2.4 eV on Ni)", "starting_structure": "a calculated one from the Alexandria database"}, "ground_state": {"method": "r²SCAN+U", "program": "our DFT code", "energy_above_hull_meV_per_atom": 14, "magnetic_order": "none"}, "run_times": {"this_property": ["Our DFT code, r²SCAN+U single point with Bader charges (10 atoms, 384 k-points): 27 s on 4 vCPUs (AMD EPYC)."]}}